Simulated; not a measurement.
{"formula": "C11H16ClN5O2", "space_group": "Cc", "property": "spin–orbit splittings at the band edges", "method": {"name": "r²SCAN with spin–orbit coupling", "program": "dft", "known_error": "In our tests on 11 semiconductors with no atom heavier than tellurium, r²SCAN's split-off energies were typically 5% under the measured ones (in Carrier and Wei, arXiv:cond-mat/0403409), while its gaps are usually too narrow, and its spin splittings have had only one test against measurement (Sakano et al., arXiv:1205.3005)."}, "notes": ["The bands, and so the gap, were made self-consistent with spin–orbit coupling, with no atom moved.", "Coordinates of k are in the reciprocal axes of the conventional cell.", "The remaining notes are on the crystal's structure and ground state.", "In a crystal of molecules, the gap in r²SCAN+rVV10 was typically 35 to 45% narrower than by G₀W₀ in our tests."], "structure": {"cell": {"a": 22.665, "b": 4.399, "c": 12.717, "beta": 108.68}, "sites": [["C", "4a", 0, -0.0121, 0], ["C", "4a", 0.0046, 0.1587, 0.2862], ["C", "4a", 0.0596, 0.2235, 0.3883], ["C", "4a", 0.1119, 0.1063, 0.0446], ["C", "4a", 0.1628, 0.4031, 0.1858], ["C", "4a", 0.2165, 0.1564, 0.0942], ["C", "4a", 0.2712, 0.1233, 0.4888], ["C", "4a", 0.3219, 0.0353, 0.4411], ["C", "4a", 0.331, 0.1391, 0.1594], ["C", "4a", 0.3808, 0.1988, 0.1055], ["C", "4a", 0.4463, 0.4659, 0.3934], ["H", "4a", 0.0004, 0.1702, 0.0579], ["H", "4a", 0.0027, 0.3261, 0.2219], ["H", "4a", 0.0099, 0.0684, 0.7539], ["H", "4a", 0.057, 0.4578, 0.4157], ["H", "4a", 0.1029, 0.1962, 0.3701], ["H", "4a", 0.2262, 0.1215, 0.4244], ["H", "4a", 0.2792, 0.3538, 0.5233], ["H", "4a", 0.3109, 0.1867, 0.8992], ["H", "4a", 0.3245, 0.2038, 0.38], ["H", "4a", 0.3279, 0.3329, 0.2107], ["H", "4a", 0.3437, 0.0636, 0.7122], ["H", "4a", 0.3748, 0.4258, 0.0677], ["H", "4a", 0.4025, 0.5034, 0.4098], ["H", "4a", 0.4263, 0.1894, 0.1692], ["H", "4a", 0.447, 0.2322, 0.3631], ["H", "4a", 0.4946, 0.2692, 0.0378], ["O", "4a", 0.3812, 0.9755, 0.0247], ["O", "4a", 0.4473, 0.3224, 0.8092], ["N", "4a", 0.0586, -0.0144, 0.9763], ["N", "4a", 0.108, 0.2994, 0.1257], ["N", "4a", 0.1647, 0.0324, 0.0259], ["N", "4a", 0.2186, 0.3461, 0.1797], ["N", "4a", 0.2705, 0.0916, 0.0755], ["Cl", "4a", 0.1615, 0.3444, 0.7915]], "relaxed_in": "r²SCAN+rVV10", "starting_structure": "a measured one from the Crystallography Open Database"}, "values": {"r²SCAN_gap_without_the_coupling_eV": 3.83, "r²SCAN_gap_with_the_coupling_eV": 3.83, "valence_top_at": "near k = (0.03, 0.49, −0.02)", "conduction_bottom_at": "near k = (0.03, 0.36, 0)", "valence_spin_splitting_meV": 0, "conduction_spin_splitting_meV": 1}, "ground_state": {"method": "r²SCAN+rVV10", "program": "dft", "energy_above_hull_meV_per_atom": 246, "magnetic_order": "none"}, "notes_on_the_results": {"notes": ["Without the coupling, neither edge is a threefold level that lies clear of the other bands, so no split-off energy is given.", "Spins at the valence edge: the band's two branches lie within 1 meV of each other. The edge lies 0.140 Å⁻¹ from the zone-boundary point k = (0.5, 0.5, 0), where time reversal makes them meet, and 4.8 meV higher than the band there. That is more than the splitting, so the edge has been moved by something else, and no linear coefficient describes it.", "Spins at the conduction edge: the band's two branches lie within 1 meV of each other. The edge is a valley away from the k-points at which time reversal makes them meet, so it has no linear coefficient.", "The remaining notes are on the crystal's structure and ground state.", "Its volume ends 8% smaller than in the measured structure from which it began. The calculation leaves out thermal and zero-point expansion."]}, "run_times": {"this_property": ["r²SCAN single point, 2 runs (70 atoms): 13 s (20 k-points) and 52 s (81 k-points) on 16 vCPUs (Intel Xeon).", "r²SCAN single point with band energies, 2 runs (70 atoms, 20 k-points): 63 s (bands at 44 k-points) and 67 s (bands at 65 k-points) on 16 vCPUs (Intel Xeon).", "r²SCAN+SOC single point with band energies (70 atoms, 20 k-points, with a search for the band edges over many further k-points): 4.7 min on 16 vCPUs (Intel Xeon).", "Together these used 2.1 vCPU-hours."]}}